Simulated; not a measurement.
{"formula": "LaCuAsO", "space_group": "P4/nmm", "property": "magnetic ground state among collinear orders", "method": {"name": "r²SCAN", "program": "dft", "known_error": "On metals with no moment on V to Ni or in an f shell in our tests, it told rightly whether a magnet has a net moment or is an antiferromagnet in 4 of 7, gave moments to 7 of 18 that have no magnetic order, and made weak magnets' moments several times too large. Its competing phases and elements may have used any of our builds. Put on one zero, their energies agreed within 0.13 meV per atom in nine of ten, but about one magnetic run in fifty ended in another state."}, "values": {"magnetic_order": "none", "kind_of_order_is_decided_in_this_method": true, "net_moment_μB_per_formula_unit": 0.0}, "structure": {"origin_choice": 2, "cell": {"a": 4.095, "c": 8.586}, "sites": [["La", "2c", 0.25, 0.25, 0.3584], ["Cu", "2a", 0.75, 0.25, 0], ["As", "2c", 0.25, 0.25, 0.848], ["O", "2b", 0.75, 0.25, 0.5]], "relaxed_in": "r²SCAN", "starting_structure": "a calculated one from the Open Quantum Materials Database"}, "ground_state": {"method": "r²SCAN", "program": "dft", "energy_above_hull_meV_per_atom": 0}, "notes_on_the_results": {"notes": ["No lower state came from starting with parallel or opposed spins. The first, coarse run had moments, which died in the relaxation."]}}